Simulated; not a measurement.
{"formula": "CaY2HfO6", "space_group": "R3", "property": "refractive index and optical absorption", "method": {"name": "r²SCAN by independent particles, moved to HSE06's gap, without excitons, local fields, phonons or spin–orbit coupling", "program": "dft", "known_error": "In our tests on 54 crystals with direct gaps over 1.2 eV, it missed the refractive index measured below the gap by 3% on average, while Abbe numbers were about a quarter too high, and absorption near the edge was often only half the measured."}, "notes": ["The onsets share the error of HSE06's gap. In our tests on 19 crystals other than halides to which it gave over 6 eV, HSE06 missed the measured gap, mostly an edge of absorption, by 0.65 eV on average, and was usually too narrow.", "The remaining notes are on the crystal's structure and ground state.", "The gap in r²SCAN is typically 20 to 30% too narrow, by our tests."], "structure": {"cell": {"a": 5.692, "c": 14.922}, "sites": [["Ca", "3a", 0, 0, 0], ["Y", "3a", 0, 0, 0.2186], ["Y", "3a", 0, 0, 0.7212], ["Hf", "3a", 0, 0, 0.5093], ["O", "9b", 0.0073, 0.3699, 0.7803], ["O", "9b", 0.0584, 0.6732, 0.2733]], "relaxed_in": "r²SCAN", "starting_structure": "a calculated one from the Alexandria database"}, "values": {"refractive_index_at_long_wavelengths": 1.91, "electronic_permittivity": 3.64, "refractive_index_at_589_nm": 1.94, "refractive_index_at_589_nm_by_polarisation": {"across c": 1.95, "along c": 1.91}, "birefringence_at_long_wavelengths": 0.042, "birefringence_at_589_nm": 0.045, "abbe_number": 46, "onset_of_direct_absorption_at_1_per_μm_eV": 6.41, "onset_above_band_gap_eV": 0.15, "onset_of_direct_absorption_at_10_per_μm_eV": 6.6, "direct_absorption_at_589_nm_per_μm": 0, "efficiency_of_an_ideal_solar_cell_0.5_μm_thick_by_direct_absorption_percent": 0.0}, "ground_state": {"method": "r²SCAN", "program": "dft", "energy_above_hull_meV_per_atom": 49, "magnetic_order": "none"}, "notes_on_the_results": {"notes": ["Every transition is moved up by 1.00 eV, which makes the least direct gap 6.37 eV, as in HSE06. The band gap in HSE06 is 6.26 eV, and without phonons nothing is absorbed between the two.", "The transition across r²SCAN's least direct gap, at Γ, is allowed: its Kane energy 2|p|²/m is 1.12 eV, as a mean over polarisations (0.00 across c and 3.4 along c). Another strong transition lies only 0.04 eV higher, and isn't counted.", "The polarisations' onsets lie close together: their spread, from where one reaches 1 per μm to where all do, is 0.02 eV.", "Up to 13 eV, the mean ε₂, smoothed, has peaks of 5.2 at 7.9 eV and 5.1 at 10.6 eV."]}, "run_times": {"this_property": ["HSE06 single point with band energies (10 atoms, 50 k-points, bands at 5 k-points): 24 s on 16 vCPUs (AMD EPYC).", "r²SCAN single point with independent-particle optics, 2 runs (10 atoms, 5×5×5 k-mesh): 15 s (1 k-point for the optics, 40 empty bands) and 5.2 min (51 empty bands) on 4 vCPUs (AMD EPYC).", "Together these used 28 vCPU-minutes."]}}